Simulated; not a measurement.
{"formula": "BaCeCl4", "space_group": "C2/c", "property": "Bader charges", "method": {"name": "r²SCAN+U (U = 1 eV on Ce), with Bader's analysis of the density", "program": "our DFT code", "known_error": "In our tests on over 100 crystals, our DFT code's and VASP's mean charges of an element differed by 0.01 e in the median, and by about 0.3 e at most, in perchlorates, where our DFT code's match a calculation with all the electrons."}, "notes": ["A Bader charge is not an oxidation state: in a salt it's usually smaller, and in an alloy it also counts how the atoms share the space.", "Our own script averages the atoms' charges, and gives any maximum of the density on a bond between two like atoms of a non-metal or metalloid to those atoms.", "The remaining notes are on the crystal's structure and ground state.", "In our tests on UO₂, CeO₂ and CeF₃, the gap in r²SCAN+U was about 1 to 3 eV too narrow (against the measured gaps in Chen and Kaltsoyannis, J. Phys. Chem. C 126, 11426, 2022; Lukens et al., Chemical Science, 2023; and Itoh et al., Journal of Luminescence, 2009).", "r²SCAN+U can choose the wrong magnetic order, or give one to a crystal that really has none."], "caution": "The crystal's structure or ground state is in some doubt; see the notes after the results.", "structure": {"cell": {"a": 9.414, "b": 13.418, "c": 6.877, "beta": 123.43}, "sites": [["Ba", "4e", 0, 0.1372, 0.25], ["Ce", "4e", 0, 0.5051, 0.25], ["Cl", "8f", 0.1134, 0.3281, 0.5724], ["Cl", "8f", 0.2041, 0.0583, 0.7693]], "relaxed_in": "r²SCAN+U (U = 1 eV on Ce)", "starting_structure": "a calculated one from the Alexandria database"}, "values": {"mean_charges_e": {"Ba": 1.63, "Ce": 1.55, "Cl": -0.8}, "mean_basin_volumes_Å3": {"Ba": 26.7, "Ce": 21.7, "Cl": 31.5}}, "ground_state": {"method": "r²SCAN+U", "program": "our DFT code", "energy_above_hull_meV_per_atom": 16, "magnetic_order": "antiferromagnetic", "kind_of_order_is_decided_in_this_method": false}, "notes_on_the_results": {"notes": ["The basins leave out 4% of the cell, where the density is under 0.001 electrons per bohr³.", "The remaining notes are on the crystal's structure and ground state.", "One compound that might be among its lowest competing phases, Ba₈Ce₇Cl₃₄ (structure by analogy, space group I4/m, with 49 atoms in its primitive cell), went uncalculated, so the energy above the hull may be too low.", "The lowest calculated mixture of competing phases rests on the fitted energy of Ce, with which that metal's compounds are usually off by 0.1 eV for each of its atoms, and seldom by over 0.3. Alloys and other metal-rich compounds of Ce are left out in r²SCAN+U, and one of them might lower the mixture.", "The magnetic order is undecided, since the lowest states are too close to rank with confidence."]}, "run_times": {"this_property": ["Our DFT code, r²SCAN+U single point with Bader charges (24 atoms, 144 k-points, spin-polarised): 3.9 min on 16 vCPUs (AMD EPYC)."]}}